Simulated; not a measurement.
{"series": "Loss of NH2 from Ta(NH2)ₙCl₅₋ₙ as a radical, in the gas", "what_changes": "the number of NH2 ligands, n", "about": "These values are gathered from the members' own records, and the series may have further members that aren't given here. A pair of members is compared in the methods that have both. The methods disagree on it if two put it in opposite orders, each by more than any stated margin, and it's otherwise too close to tell if one is within that margin. Signs are counted likewise. A percentage is null where the mean size is within the margin. Agreement between methods doesn't show that they're right.", "quantities": [{"quantity": "the reaction's enthalpy at 298 K, in kJ/mol", "methods_and_checks": ["Single points, in Gaussian bases, on PBE0-D3(BJ) structures, with shared vibrational and spin–orbit terms. CCSD(T) is in a triple-zeta basis, with MP2's correction to quadruple zeta. A member may never have been made. The check that follows covers only the members that are marked as within it. On 30 measured transition metals' bond enthalpies (nearly all to F, Cl or methyl, and none of them to Zr or Hf), ωB97M-V is off by a mean of 18 kJ/mol (4.8%), and passes the marks that were set beforehand."], "members": [{"member": "TaCl4(NH2)", "ωB97M-V": 346.3, "PBE0-D3(BJ)": 346.2, "r²SCAN-D4": 347.5, "ωB97M(2)": 360.4, "CCSD(T)": 354.7}, {"member": "TaCl3(NH2)2", "ωB97M-V": 352.5, "PBE0-D3(BJ)": 346.8, "r²SCAN-D4": 349.6, "ωB97M(2)": 364.9, "CCSD(T)": 359.1}, {"member": "TaCl2(NH2)3", "ωB97M-V": 349.7, "PBE0-D3(BJ)": 343.3, "r²SCAN-D4": 346.2, "ωB97M(2)": 360.1, "CCSD(T)": 354.7}, {"member": "TaCl(NH2)4", "ωB97M-V": 359.0, "PBE0-D3(BJ)": 351.0, "r²SCAN-D4": 354.2, "ωB97M(2)": 371.2, "CCSD(T)": 366.5}, {"member": "Ta(NH2)5", "ωB97M-V": 342.9, "PBE0-D3(BJ)": 335.8, "r²SCAN-D4": 342.5, "ωB97M(2)": 356.1, "CCSD(T)": 352.2}], "agreement": {"margin": 4.0, "all methods": {"on_each_member's_sign": {"agree": 5, "disagree": 0}, "on_each_pair's_order": {"agree": 5, "disagree": 0, "too_close_to_tell": 5}}, "PBE0-D3(BJ) against ωB97M-V": {"on_each_member's_sign": {"agree": 5, "disagree": 0}, "on_each_pair's_order": {"agree": 6, "disagree": 0, "too_close_to_tell": 4}, "mean_difference": -5.46, "mean_absolute_difference_as_percent_of_the_mean_size": 1.6, "mean_absolute_difference_in_changes_between_members_as_percent_of_their_mean_size": 44.8}, "r²SCAN-D4 against ωB97M-V": {"on_each_member's_sign": {"agree": 5, "disagree": 0}, "on_each_pair's_order": {"agree": 5, "disagree": 0, "too_close_to_tell": 5}, "mean_difference": -2.08, "mean_absolute_difference_as_percent_of_the_mean_size": 0.7, "mean_absolute_difference_in_changes_between_members_as_percent_of_their_mean_size": 39.3}, "ωB97M(2) against ωB97M-V": {"on_each_member's_sign": {"agree": 5, "disagree": 0}, "on_each_pair's_order": {"agree": 6, "disagree": 0, "too_close_to_tell": 4}, "mean_difference": 12.5, "mean_absolute_difference_as_percent_of_the_mean_size": 3.6, "mean_absolute_difference_in_changes_between_members_as_percent_of_their_mean_size": 21.9}, "CCSD(T) against ωB97M-V": {"on_each_member's_sign": {"agree": 5, "disagree": 0}, "on_each_pair's_order": {"agree": 6, "disagree": 0, "too_close_to_tell": 4}, "mean_difference": 7.36, "mean_absolute_difference_as_percent_of_the_mean_size": 2.1, "mean_absolute_difference_in_changes_between_members_as_percent_of_their_mean_size": 27.1}}}, {"quantity": "the length of the bond that breaks, in Å", "methods_and_checks": ["Relaxed in PBE0-D3(BJ), in the DFT code. On 33 measured gas-phase bond lengths, PBE0-D3(BJ) is off by a mean of 0.009 Å (0.5%), and passes the marks that were set beforehand."], "members": [{"member": "TaCl4(NH2)", "PBE0-D3(BJ)": 1.941}, {"member": "TaCl3(NH2)2", "PBE0-D3(BJ)": 1.961}, {"member": "TaCl2(NH2)3", "PBE0-D3(BJ)": 1.98}, {"member": "TaCl(NH2)4", "PBE0-D3(BJ)": 1.985}, {"member": "Ta(NH2)5", "PBE0-D3(BJ)": 2.024}]}]}